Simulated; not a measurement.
{"formula": "In4Sn", "space_group": "C2/m", "property": "band gap", "method": {"name": "HSE06, without phonons or spin–orbit coupling", "program": "dft", "known_error": "In our tests HSE06 closed several narrow gaps, of up to 0.3 eV, and an optical one of 0.75 eV. A zero can also be false where the real crystal has a lower symmetry."}, "notes": ["The remaining notes are on the crystal's structure and ground state.", "r²SCAN puts grey tin, the reference for Sn, about 0.1 eV per atom too far below white tin, the metal (against the real difference in Mehl et al., arXiv:2010.07168). So a metal's formation energy can be about 0.1 eV too high for each Sn atom, as our fit to measured intermetallics also finds, with a wide scatter. That changes its energy above the hull only where elemental Sn is a competing phase."], "values": {"band_gap_eV": 0.0, "band_gap_with_spin_orbit_eV": null}, "structure": {"cell": {"a": 5.67, "b": 3.421, "c": 13.698, "beta": 91.51}, "sites": [["In", "4i", 0.2123, 0, 0.6001], ["In", "4i", 0.4452, 0, 0.2011], ["Sn", "2a", 0, 0, 0]], "relaxed_in": "r²SCAN", "starting_structure": "a guess, made by putting other elements into another crystal's structure, and relaxing or resizing it with learned potentials"}, "ground_state": {"method": "r²SCAN", "program": "dft", "energy_above_hull_meV_per_atom": 62, "band_gap_eV": 0.0, "band_gap_with_spin_orbit_eV": 0.0, "magnetic_order": "none"}, "notes_on_the_results": {"notes": ["HSE06 with spin–orbit coupling wasn't run, since so plain a metal would have no gap with it either."]}, "run_times": {"this_property": ["HSE06 single point with band energies (5 atoms, 128 k-points, bands at 10 k-points): 1.9 min on 16 vCPUs (AMD EPYC)."]}}